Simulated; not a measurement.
{"formula": "Sr3Ag", "space_group": "P4/mmm", "property": "relaxed structure and formation energy", "method": {"name": "r²SCAN", "program": "dft", "known_error": "On alloys and other crystals with few anions or none in our tests, it missed measured formation enthalpies by 0.05 eV per atom and volumes by 1.5% on average. Its competing phases and elements may have used any of our builds. Put on one zero, their energies agreed within 0.13 meV per atom in nine of ten, but about one magnetic run in fifty ended in another state."}, "notes": ["A learned potential took the relaxation's first steps, and DFT finished it. No distortion of lower symmetry was looked for, except any that an order of spins or orbitals brings, so the crystal may be unstable against one.", "In our tests the cohesive energies of 22 transition metals missed by 0.4 eV per atom on average, and a compound carries its elements' errors in proportion.", "The states at the Fermi level are averaged over about 0.1 eV.", "A label such as Sr1 counts that element's sites, in the structure's order."], "values": {"formation_energy_eV_per_atom": null, "cohesive_energy_eV_per_atom": 2.18, "band_gap_eV": 0.0, "states_at_fermi_level_per_eV_per_atom": 0.55, "unenhanced_sommerfeld_coefficient_mJ_per_K2_per_mol_of_atoms": 1.31, "density_g_per_cm3": 3.66, "volume_Å3_per_atom": 42.11, "magnetic_order": "antiferromagnetic", "kind_of_order_is_decided_in_this_method": true, "net_moment_μB_per_formula_unit": 0.0, "dimensions_of_bonding": 3, "is_polar": false, "nearest_neighbours_Å": {"Sr–Ag": 3.4, "Sr–Sr": 3.75}, "neighbours": {"Sr1": "12 Sr (4 at 4.01 and 8 at 4.40 Å) [cuboctahedron]", "Sr2": "4 Ag at 3.40 Å and 9 Sr (1 at 3.75, 4 at 4.01 and 4 at 4.40 Å)", "Ag": "8 Sr at 3.40 Å [cube]"}, "energy_above_hull_meV_per_atom": null}, "structure": {"cell": {"a": 4.007, "c": 10.49}, "sites": [["Sr", "1a", 0, 0, 0], ["Sr", "2h", 0.5, 0.5, 0.3212], ["Ag", "1b", 0, 0, 0.5]], "relaxed_in": "r²SCAN", "before_relaxation": {"source": "a calculated one from the Alexandria database", "space_group": "P4/mmm", "cell": {"a": 4.07, "c": 10.078}, "sites": [["Sr", "1a", 0, 0, 0], ["Sr", "2h", 0.5, 0.5, 0.3147], ["Ag", "1b", 0, 0, 0.5]]}}, "notes_on_the_results": {"notes": ["The energy above the hull has no value, since the competing phases weren't searched for spins that no one atom holds, which could lower them too. Nor were the elements, so the formation energy, which such spins could change by much of its size, has no value either. Another structure of this formula, one from Alexandria in space group Pnma, lies 36 meV per atom below the crystal's state without spin.", "The spin density's absolute value adds up to 1.24 μB per formula unit, and the moments within atomic spheres, without their signs, to 0.04. Before it's relaxed, this state lies 8.9 meV per atom below the one without spin. Another pattern of the spins is too close in energy to rank, so the pattern is in doubt, and with it the bands near the Fermi level. DFT often gives a metal weak moments that the real one lacks, so this one's may not be real."]}, "run_times": {"relaxation_and_ground_state": ["The learned potential PET-MAD, first guess at the structure, which DFT may not use (4 atoms): 15 s on 4 vCPUs (Intel Xeon).", "r²SCAN single point, 12 runs: from 4 s (4 atoms, 216 k-points, light settings) to 33 s (4 atoms, 196 k-points, spin-polarised, light settings) on 4 vCPUs (Intel Xeon), summing to 3.8 min.", "r²SCAN relaxation, 2 runs (4 atoms, 256 k-points, spin-polarised, 4 steps): 32 to 48 s each on 4 vCPUs (Intel Xeon).", "r²SCAN relaxation (4 atoms, 1,296 k-points, 4 steps): 13 s on 16 vCPUs (Intel Xeon).", "r²SCAN single point, 17 runs: from 4 s (4 atoms, 128 k-points, light settings) to 99 s (4 atoms, 1,296 k-points, spin-polarised) on 4 vCPUs (Intel Xeon), summing to 4.8 min.", "r²SCAN relaxation (4 atoms, 1,296 k-points, spin-polarised, 4 steps): 2.5 min on 4 vCPUs (Intel Xeon).", "r²SCAN single point with band energies (4 atoms, 1,296 k-points, bands at 148 k-points, spin-polarised): 1.9 min on 4 vCPUs (Intel Xeon).", "Together these used 62 vCPU-minutes."]}}